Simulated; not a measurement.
{"material": "amorphous SiO₂/largely crystalline HfO₂ with an oxide layer of 75% Nb and 25% Li", "family": "dipole layers between amorphous silica and largely crystalline hafnia", "design": {"dopant": "Li", "codopant": "Nb", "share": 75}, "added_cations_1e14_per_cm2": {"Li": 1.81, "Nb": 5.44}, "method": "Learned potentials made this structure. NEP89 quenched the two films, and PET-MAD relaxed them, and then, with every mass set to 25 u, melted the middle of the stack at 5000 K, held it at 3200 K for 4.5 ps, cooled it to 1400 K in 9 ps and then to 100 K, and relaxed it. r²SCAN at 500 eV (PAW, Γ point, dipole correction) then relaxed it for up to 12 steps, towards 0.12 eV/Å. Atoms tagged 0 stayed where the potentials put them, and those tagged 2 moved as one body. The undoped stacks' and crystalline oxides' values were calculated beforehand in the DFT code, with the same PAW files. A threshold shift is the vacuum step of a blank, which is the same stack with a layer of HfO₂, less this stack's.", "check_against_measurements": "This method missed its check: for six elements, differences between mean shifts were 0.32 V off, where 0.25 was allowed and predicting no change gives 0.44. That supports a large change's direction, and not its size. The other quantities are unchecked. No measured shift was compared for Li. No measured shift was compared for Nb.", "limits": "There is no silicon channel, gate metal or fixed charge, and the layer was put at the interface by hand. The potentials have no explicit long-range electrostatics. PET-MAD's energies favour large dipoles more than r²SCAN's do, so it probably exaggerates differences between layers. The slab's free faces can set its gap. The melt's height is fixed by an assumed volume for each oxide, which the added thickness mostly repeats.", "note": "This is one small glass. Its step scatters from glass to glass by 0.6 to 1.2 V, depending on the layer, so only the mean of many is a prediction. A state's shares are as the DFT code divides it among the atoms, and another division would give other shares.", "zero_of_the_shifts": "The blank only adds HfO₂ to HfO₂, which should shift nothing, yet its vacuum step lies 0.26 ± 0.05 V from that of the stack with no layer, for an unknown cause. So the zero of these shifts is unsure by about that much, and those from the blank were mostly more negative than the measured ones.", "threshold_shift_of_all_cells_V": {"mean": -0.38, "standard_error": 0.066, "cells": 128, "mean_from_the_stack_with_no_layer": -0.116}, "r2SCAN": {"vacuum_step_hafnia_less_silica_eV": -1.043, "slab_gap_eV": 3.409, "highest_filled_state_shares": {"O": 0.95, "Si": 0.0, "Hf": 0.04, "Li": 0.0, "Nb": 0.0}, "lowest_empty_state_shares": {"O": 0.31, "Si": 0.01, "Hf": 0.03, "Li": 0.0, "Nb": 0.65}, "threshold_shift_V": -0.517, "largest_force_left_eV_per_angstrom": 0.12, "dopants": {"Li": {"effective_coordination_number": 2.36, "oxygen_bond_angstrom": 1.879, "share_of_its_oxygens_on_Si": 0.75, "share_of_its_oxygens_on_Hf": 0.25}, "Nb": {"effective_coordination_number": 4.87, "oxygen_bond_angstrom": 1.931, "share_of_its_oxygens_on_Si": 0.26, "share_of_its_oxygens_on_Hf": 0.63}}, "Si_O_Si_bridges": 44, "oxygens_on_one_Si": 8, "O_O_bonds": 0}, "structure_from_the_learned_potentials": {"cell_angstrom": [10.5, 10.5, 29.0], "elements": "O O Si O O O O Si Si O O Si O O O Si O O Si Si Si O O Si O O O Si O O Si Si O O O O O Si Si O O O Si Si O O Si O O Si O O O O O O O O O Si O Si Si O O O O Si Si O O Si O Hf O Hf O Hf Hf O O Hf Hf O O O O Hf O O O O O O O Hf O Hf O Hf O Hf O O Hf O O Hf O O O Hf O Hf O O O O O Hf O O O Hf O O O O Hf Hf O Hf Hf Hf O O O Hf O O O O O Hf Li O O O O O Nb O O O O O Nb O Li O Nb O O Nb O Nb O Nb", "tags": "011101000101001110010010000011001100010010101110111010100001101011110111112211121121222211222112111112122111222222221111121112121221121222211222111111111111111111111111", "positions_angstrom": [[2.293, 9.936, 7.129], [8.034, 0.504, 9.669], [5.372, 5.421, 12.364], [2.68, 5.65, 10.538], [10.026, 10.475, 7.334], [1.076, 1.917, 18.08], [7.614, 9.796, 6.025], [3.198, 8.731, 6.534], [0.568, 2.601, 8.602], [9.194, 9.061, 11.534], [9.346, 1.275, 5.237], [4.551, 0.14, 11.868], [1.461, 1.271, 8.61], [9.196, 4.045, 5.368], [4.316, 1.622, 12.503], [6.616, 6.21, 9.706], [8.793, 6.644, 12.024], [6.15, 9.936, 8.181], [1.002, 10.329, 8.028], [7.834, 4.169, 11.38], [3.392, 6.002, 7.411], [3.493, 7.612, 7.687], [6.848, 4.71, 12.558], [0.441, 7.893, 5.734], [5.853, 1.203, 6.219], [0.282, 7.858, 7.376], [1.754, 5.787, 7.477], [6.083, 5.442, 6.676], [7.285, 7.647, 10.145], [5.774, 0.228, 10.787], [0.398, 6.431, 8.186], [9.341, 2.633, 6.158], [7.696, 5.04, 10.023], [3.522, 3.142, 10.552], [2.081, 8.043, 5.462], [0.166, 2.857, 7.06], [4.703, 9.292, 6.053], [2.91, 4.312, 9.647], [6.062, 10.117, 6.564], [10.09, 9.16, 5.153], [2.042, 2.936, 12.888], [6.029, 2.026, 8.68], [9.781, 5.602, 12.71], [9.2, 10.286, 5.929], [1.088, 9.475, 9.426], [1.431, 3.818, 9.194], [1.856, 9.588, 10.866], [9.614, 5.577, 7.59], [9.452, 1.317, 11.942], [3.471, 2.984, 12.193], [9.824, 2.445, 9.629], [6.267, 6.156, 8.119], [4.281, 4.306, 12.719], [4.55, 5.86, 6.209], [3.371, 10.138, 10.866], [10.116, 6.56, 5.222], [7.469, 5.895, 5.903], [5.995, 3.833, 6.68], [8.076, 2.392, 7.137], [6.426, 0.55, 9.352], [5.158, 6.647, 13.412], [9.087, 5.544, 6.014], [8.732, 1.665, 10.535], [3.85, 4.76, 8.38], [1.929, 8.046, 11.383], [0.803, 5.928, 12.342], [5.404, 5.949, 10.794], [1.459, 6.574, 11.011], [6.465, 2.39, 7.162], [7.525, 2.655, 10.979], [0.38, 6.574, 9.773], [8.007, 7.955, 11.568], [6.23, 10.068, 15.682], [8.023, 0.774, 19.647], [4.652, 0.586, 21.838], [8.144, 1.847, 23.416], [4.775, 9.674, 13.171], [7.996, 0.821, 15.937], [6.438, 8.468, 17.24], [6.39, 2.998, 23.845], [5.096, 7.254, 18.21], [4.526, 0.802, 16.393], [9.89, 4.433, 22.314], [3.175, 2.363, 16.203], [4.651, 5.835, 21.832], [9.897, 0.557, 23.791], [1.14, 0.591, 21.833], [4.646, 7.095, 23.414], [9.884, 8.302, 16.688], [7.018, 8.393, 12.751], [9.899, 8.248, 23.844], [8.147, 8.563, 22.03], [4.648, 8.562, 22.025], [4.624, 4.333, 18.212], [4.802, 9.815, 17.931], [4.644, 1.848, 23.417], [4.603, 1.786, 18.131], [4.551, 5.82, 19.56], [6.392, 9.988, 20.216], [9.979, 3.218, 18.487], [6.479, 2.054, 19.687], [1.141, 1.848, 23.415], [7.022, 7.665, 15.481], [1.14, 3.315, 22.024], [1.143, 7.098, 23.41], [2.935, 9.896, 20.17], [1.905, 7.691, 16.481], [6.412, 3.194, 17.92], [6.4, 0.557, 23.788], [4.643, 3.309, 22.022], [2.893, 5.806, 23.776], [9.896, 9.685, 22.317], [8.139, 5.841, 21.833], [2.892, 4.428, 22.311], [8.141, 3.314, 22.026], [1.135, 5.838, 21.83], [8.121, 4.262, 18.579], [2.929, 4.721, 20.233], [6.371, 5.198, 20.175], [1.279, 5.834, 19.685], [2.761, 7.057, 19.004], [2.894, 8.245, 23.842], [2.712, 10.079, 16.469], [2.84, 3.022, 18.136], [9.993, 4.632, 20.169], [6.394, 5.806, 23.79], [6.234, 1.956, 16.299], [6.394, 8.247, 23.847], [4.632, 0.525, 19.755], [6.399, 9.681, 22.319], [8.152, 0.59, 21.835], [1.18, 0.624, 19.67], [8.251, 5.831, 19.713], [6.392, 4.432, 22.316], [0.587, 9.342, 14.223], [9.891, 2.999, 23.844], [2.894, 0.556, 23.784], [8.145, 7.095, 23.418], [2.893, 2.997, 23.842], [9.372, 4.183, 11.977], [9.651, 9.771, 20.121], [1.146, 8.565, 22.02], [9.89, 5.807, 23.786], [2.897, 9.681, 22.317], [0.43, 2.656, 12.037], [7.812, 7.412, 18.491], [8.372, 2.456, 14.746], [9.849, 1.781, 19.94], [8.593, 10.394, 14.154], [1.284, 4.461, 18.257], [5.782, 8.271, 14.197], [9.452, 5.489, 14.262], [9.906, 3.893, 16.535], [10.111, 7.072, 19.46], [10.126, 0.46, 16.182], [7.036, 4.515, 16.307], [0.793, 9.566, 16.099], [4.532, 8.117, 15.881], [2.164, 2.897, 14.74], [8.343, 1.913, 17.782], [9.539, 8.628, 18.489], [7.964, 9.885, 17.9], [2.859, 1.873, 19.829], [8.558, 4.173, 15.37], [1.088, 0.015, 11.921], [3.342, 8.245, 17.376], [0.824, 9.571, 18.291], [9.895, 10.149, 12.884]]}, "structure_after_r2SCAN": {"cell_angstrom": [10.5, 10.5, 29.0], "elements": "O O Si O O O O Si Si O O Si O O O Si O O Si Si Si O O Si O O O Si O O Si Si O O O O O Si Si O O O Si Si O O Si O O Si O O O O O O O O O Si O Si Si O O O O Si Si O O Si O Hf O Hf O Hf Hf O O Hf Hf O O O O Hf O O O O O O O Hf O Hf O Hf O Hf O O Hf O O Hf O O O Hf O Hf O O O O O Hf O O O Hf O O O O Hf Hf O Hf Hf Hf O O O Hf O O O O O Hf Li O O O O O Nb O O O O O Nb O Li O Nb O O Nb O Nb O Nb", "tags": "011101000101001110010010000011001100010010101110111010100001101011110111112211121121222211222112111112122111222222221111121112121221121222211222111111111111111111111111", "positions_angstrom": [[2.293, 9.936, 7.129], [8.042, 0.541, 9.618], [5.4, 5.368, 12.349], [2.723, 5.589, 10.569], [10.026, 10.475, 7.334], [0.998, 1.977, 17.682], [7.614, 9.796, 6.025], [3.198, 8.731, 6.534], [0.568, 2.601, 8.602], [9.152, 9.118, 11.291], [9.346, 1.275, 5.237], [4.508, 0.116, 11.746], [1.461, 1.271, 8.61], [9.196, 4.045, 5.368], [4.221, 1.54, 12.485], [6.621, 6.18, 9.687], [8.858, 6.697, 11.808], [6.15, 9.936, 8.181], [1.002, 10.329, 8.028], [7.879, 4.187, 11.356], [3.392, 6.002, 7.411], [3.493, 7.612, 7.687], [6.929, 4.742, 12.57], [0.441, 7.893, 5.734], [5.853, 1.203, 6.219], [0.282, 7.858, 7.376], [1.754, 5.787, 7.477], [6.083, 5.442, 6.676], [7.249, 7.647, 10.019], [5.806, 0.246, 10.776], [0.398, 6.431, 8.186], [9.341, 2.633, 6.158], [7.719, 5.024, 9.986], [3.608, 3.095, 10.484], [2.081, 8.043, 5.462], [0.166, 2.857, 7.06], [4.703, 9.292, 6.053], [2.935, 4.277, 9.642], [6.062, 10.117, 6.564], [10.09, 9.16, 5.153], [2.007, 3.018, 12.7], [6.029, 2.026, 8.68], [9.807, 5.715, 12.618], [9.2, 10.286, 5.929], [1.064, 9.447, 9.391], [1.451, 3.798, 9.205], [1.898, 9.58, 10.784], [9.614, 5.577, 7.59], [9.541, 1.355, 11.833], [3.481, 2.948, 12.12], [9.788, 2.522, 9.578], [6.267, 6.156, 8.119], [4.382, 4.183, 12.689], [4.55, 5.86, 6.209], [3.386, 10.188, 10.654], [10.116, 6.56, 5.222], [7.469, 5.895, 5.903], [5.995, 3.833, 6.68], [8.076, 2.392, 7.137], [6.433, 0.558, 9.333], [5.11, 6.59, 13.351], [9.087, 5.544, 6.014], [8.731, 1.7, 10.485], [3.85, 4.76, 8.38], [2.071, 8.043, 11.285], [0.847, 6.015, 12.334], [5.433, 5.875, 10.777], [1.537, 6.58, 10.987], [6.465, 2.39, 7.162], [7.54, 2.671, 10.998], [0.437, 6.561, 9.768], [8.005, 7.984, 11.406], [6.106, 10.068, 15.32], [7.925, 0.833, 19.238], [4.549, 0.64, 21.417], [8.041, 1.902, 22.996], [4.671, 9.575, 12.975], [7.88, 0.855, 15.542], [6.328, 8.559, 17.012], [6.287, 3.053, 23.425], [4.996, 7.392, 18.031], [4.386, 0.889, 15.98], [9.787, 4.488, 21.894], [3.066, 2.455, 15.828], [4.548, 5.89, 21.412], [9.794, 0.612, 23.37], [1.037, 0.646, 21.413], [4.543, 7.15, 22.993], [9.795, 8.349, 16.351], [6.989, 8.339, 12.584], [9.796, 8.303, 23.423], [8.044, 8.618, 21.61], [4.546, 8.617, 21.605], [4.533, 4.419, 17.786], [4.693, 9.924, 17.549], [4.542, 1.902, 22.996], [4.491, 1.876, 17.724], [4.452, 5.849, 19.192], [6.295, 10.031, 19.788], [9.875, 3.26, 18.038], [6.371, 2.102, 19.281], [1.038, 1.903, 22.995], [6.984, 7.698, 15.326], [1.038, 3.37, 21.604], [1.04, 7.153, 22.99], [2.841, 9.945, 19.733], [1.834, 7.742, 16.182], [6.297, 3.241, 17.505], [6.297, 0.612, 23.368], [4.54, 3.364, 21.601], [2.79, 5.86, 23.356], [9.794, 9.74, 21.897], [8.036, 5.896, 21.413], [2.789, 4.483, 21.891], [8.038, 3.369, 21.606], [1.032, 5.893, 21.41], [8.028, 4.33, 18.122], [2.814, 4.717, 19.798], [6.275, 5.18, 19.766], [1.164, 5.856, 19.268], [2.646, 7.08, 18.656], [2.791, 8.3, 23.422], [2.619, 10.133, 16.09], [2.748, 3.11, 17.771], [9.886, 4.658, 19.749], [6.291, 5.861, 23.369], [6.123, 1.968, 15.908], [6.291, 8.302, 23.427], [4.537, 0.602, 19.335], [6.296, 9.736, 21.899], [8.049, 0.645, 21.415], [1.086, 0.696, 19.262], [8.15, 5.852, 19.311], [6.289, 4.487, 21.896], [0.481, 9.156, 13.942], [9.788, 3.054, 23.423], [2.791, 0.611, 23.364], [8.042, 7.15, 22.997], [2.79, 3.052, 23.421], [9.42, 4.243, 11.948], [9.563, 9.828, 19.727], [1.043, 8.62, 21.599], [9.787, 5.862, 23.366], [2.794, 9.736, 21.896], [0.396, 2.764, 11.878], [7.709, 7.497, 18.207], [8.21, 2.44, 14.304], [9.744, 1.842, 19.514], [8.471, 10.304, 13.854], [1.155, 4.53, 17.798], [5.747, 8.273, 14.03], [9.376, 5.668, 14.138], [9.759, 3.805, 16.058], [10.016, 7.094, 19.065], [10.077, 0.524, 15.735], [6.904, 4.509, 15.888], [0.716, 9.604, 15.768], [4.459, 8.088, 15.672], [1.923, 3.072, 14.534], [8.226, 1.948, 17.38], [9.434, 8.659, 18.133], [7.894, 9.944, 17.517], [2.768, 1.933, 19.442], [8.399, 4.173, 14.924], [1.142, -0.009, 11.851], [3.239, 8.321, 17.109], [0.734, 9.629, 17.917], [9.871, 10.125, 12.687]]}, "run_times": ["melt and quench of 2 cells with the learned potential PET-MAD, 64 runs (168 atoms): 2,368 to 6,025 s each on 4 vCPUs (AMD EPYC, Intel Xeon).", "r²SCAN relaxation, 128 runs (168 atoms): 86 to 1,017 s each on 16 vCPUs (AMD EPYC, Intel Xeon).", "HSE06 single point, 4 runs (168 atoms): 381 to 480 s each on 16 vCPUs (AMD EPYC)."]}